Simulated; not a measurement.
{"formula": "C16H11NO3", "space_group": "P-1", "property": "Bader charges", "method": {"name": "r²SCAN+rVV10, with Bader's analysis of the density", "program": "our DFT code", "known_error": "In our tests on over 100 crystals, our DFT code's and VASP's mean charges of an element differed by 0.01 e in the median, and by about 0.3 e at most, in perchlorates, where our DFT code's match a calculation with all the electrons."}, "notes": ["Sites are numbered by element in the order of the structure's list, and are given only where an element's atoms differ by 0.05 e or more.", "A Bader charge is not an oxidation state: in a salt it's usually smaller, and in an alloy it also counts how the atoms share the space.", "Our own script averages the atoms' charges, and gives any maximum of the density on a bond between two like atoms of a non-metal or metalloid to those atoms."], "caution": "The crystal's structure or ground state is in some doubt; see the notes after the results.", "structure": {"cell": {"a": 3.646, "b": 12.265, "c": 14.151, "alpha": 112.41, "beta": 92.71, "gamma": 94.89}, "sites": [["C", "2i", 0.0054, 0.278, 0.2612], ["C", "2i", 0.0133, 0.1317, 0.336], ["C", "2i", 0.0812, 0.8382, 0.7456], ["C", "2i", 0.168, 0.3894, 0.7673], ["C", "2i", 0.1824, 0.3438, 0.6591], ["C", "2i", 0.1977, 0.3623, 0.3508], ["C", "2i", 0.1971, 0.2165, 0.4266], ["C", "2i", 0.2885, 0.3615, 0.9309], ["C", "2i", 0.2976, 0.3191, 0.8251], ["C", "2i", 0.291, 0.332, 0.433], ["C", "2i", 0.3057, 0.2353, 0.6066], ["C", "2i", 0.4023, 0.2953, 0.9853], ["C", "2i", 0.4263, 0.2087, 0.7738], ["C", "2i", 0.4507, 0.1644, 0.6632], ["C", "2i", 0.4628, 0.8583, 0.1713], ["C", "2i", 0.4758, 0.8151, 0.0659], ["H", "2i", 0.0564, 0.9579, 0.6685], ["H", "2i", 0.0512, 0.6114, 0.8058], ["H", "2i", 0.0731, 0.3944, 0.6183], ["H", "2i", 0.1913, 0.4468, 0.9702], ["H", "2i", 0.2282, 0.9031, 0.8154], ["H", "2i", 0.2809, 0.4507, 0.3537], ["H", "2i", 0.3661, 0.0934, 0.4815], ["H", "2i", 0.3632, 0.943, 0.2127], ["H", "2i", 0.3948, 0.3293, 0.0677], ["H", "2i", 0.3846, 0.8653, 0.0223], ["H", "2i", 0.4512, 0.3968, 0.5004], ["O", "2i", 0.0348, 0.4839, 0.8151], ["O", "2i", 0.0996, 0.6975, 0.8196], ["O", "2i", 0.4159, 0.9279, 0.3845], ["N", "2i", 0.2992, 0.1783, 0.5047]], "relaxed_in": "r²SCAN+rVV10", "starting_structure": "a measured one from the Crystallography Open Database"}, "values": {"mean_charges_e": {"C": 0.2, "H": 0.16, "O": -1.21, "N": -1.34}, "charges_of_unlike_sites_e": {"C1": 0.61, "C2": -0.02, "C3": 0.0, "C4": 0.93, "C5": -0.03, "C6": -0.02, "C7": 0.39, "C8": -0.01, "C9": -0.03, "C10": -0.01, "C11": 0.49, "C12": -0.01, "C13": -0.03, "C14": 0.98, "C15": -0.03, "C16": -0.02, "H1": 0.08, "H2": 0.65, "H3": 0.06, "H4": 0.09, "H5": 0.05, "H6": 0.04, "H7": 0.5, "H8": 0.08, "H9": 0.11, "H10": 0.06, "H11": 0.05}, "mean_basin_volumes_Å3": {"C": 9.6, "H": 5.5, "O": 17.0, "N": 13.3}}, "ground_state": {"method": "r²SCAN+rVV10", "program": "our DFT code", "energy_above_hull_meV_per_atom": 216, "magnetic_order": "none"}, "notes_on_the_results": {"notes": ["The basins leave out 4% of the cell, where the density is under 0.001 electrons per bohr³.", "The remaining notes are on the crystal's structure and ground state.", "Its volume ends 8% smaller than in the measured structure from which it began. The calculation leaves out thermal and zero-point expansion.", "In our tests on crystals of molecules, so narrow a gap in r²SCAN+rVV10 was typically 25 to 40% narrower than HSE06's, which may itself be too narrow."]}, "run_times": {"this_property": ["Our DFT code, r²SCAN+rVV10 single point with Bader charges (62 atoms, 84 k-points): 42 s on 16 vCPUs (AMD EPYC)."]}}